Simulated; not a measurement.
{"formula": "CaCF", "space_group": "C2/m", "property": "effective masses", "method": {"name": "r²SCAN without spin–orbit coupling or phonons, as the bare bands' conductivity masses, averaged over each edge's carriers at 300 K", "program": "The DFT code and BoltzTraP2 26.3.1", "known_error": "We have no test on bands as narrow as its holes', whose masses depend strongly on the functional, and whose real carriers often hop as small polarons, while in our tests the electrons' masses of 12 semiconductors were 8% off HSE06's."}, "notes": ["A carrier's mass is the harmonic mean over directions.", "The distance to the next band is the least at one k-point, among the states within 0.1 eV of the edge.", "Values are capped at 50 mₑ. A heavier mass is only rough, and the interpolation's noise can make it far too light.", "Coordinates of k are in the reciprocal axes of the conventional cell.", "The remaining notes are on the crystal's structure and ground state.", "The gap in r²SCAN is typically 20 to 30% too narrow, by our tests."], "caution": "Some of these results are doubtful; see the notes after them.", "structure": {"cell": {"a": 6.716, "b": 3.851, "c": 6.878, "beta": 95.93}, "sites": [["Ca", "4i", 0.1462, 0, 0.2696], ["C", "4i", 0.448, 0, 0.07], ["F", "4i", 0.179, 0, 0.6126]], "relaxed_in": "r²SCAN", "starting_structure": "a calculated one from the Alexandria database"}, "values": {"electron_mass_mₑ": 0.93, "electron_masses_by_direction_mₑ": {"at 3° from a": 0.54, "along b": 1.1, "at 3° from the normal to the ab plane": 2.2}, "electron_density_of_states_mass_mₑ": 1.9, "effective_density_of_conduction_states_at_300_K_per_cm3": 6.3e+19, "conduction_bottom_at": "zone-boundary point k = (0.5, 0.5, 0)", "distance_to_the_next_conduction_band_eV": 2.08, "hole_mass_mₑ": 13, "hole_masses_by_direction_mₑ": {"at 5° from a": 8.8, "along b": 10, "at 5° from the normal to the ab plane": "over 50"}, "hole_density_of_states_mass_mₑ": 15, "effective_density_of_valence_states_at_300_K_per_cm3": 1.4e+21, "valence_top_at": "near k = (0.55, 0, −0.35)", "distance_to_the_next_valence_band_eV": 0.31}, "ground_state": {"method": "r²SCAN", "program": "dft", "energy_above_hull_meV_per_atom": 63, "magnetic_order": "none"}, "notes_on_the_results": {"notes": ["Holes, whose edge lies at a point near k = (0.55, 0, −0.35): 8.82 mₑ at 5° from a, 10.3 along b and 51 at 5° from the normal to the ab plane, with a harmonic mean of 13.0. Their density-of-states mass, with all bands and valleys, is 14.9 mₑ. At the edge's own wavevector, the next band lies 0.67 eV lower. Among the states within 0.1 eV of the edge, that vertical distance falls to about 0.31 eV.", "HSE06 puts the valence top at Γ, so the holes' masses may differ from these."]}, "run_times": {"this_property": ["r²SCAN single point with band energies, 6 runs (6 atoms, 108 k-points): from 7 s (bands at 263 k-points) to 11 s (bands at 320 k-points) on 4 vCPUs (AMD EPYC), summing to 52 s.", "BoltzTraP2, band interpolation and Boltzmann transport (6 atoms, 3 bands, 690 irreducible k-points): 17 s on 4 vCPUs (AMD EPYC).", "Together these used 4.6 vCPU-minutes."]}}